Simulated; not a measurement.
{"formula": "Ho2Ru2O7", "space_group": "Fd-3m", "property": "infrared spectrum", "method": {"name": "PBEsol+U (U = 3.5 eV on Ru), from the harmonic vibrations at Γ and the Born charges", "program": "our DFT code", "known_error": "In our tests of r²SCAN on 200 measured infrared and Raman lines of 41 crystals, half of the frequencies were within 1.6% and nine in ten within 7%, soft ones worst, but no intensity was compared with a measurement; none of those tests used our PAW files with 4f in the core or was on a magnet or was in PBEsol+U."}, "notes": ["By symmetry, the optical modes are A1g + Eg + 4T2g, seen in Raman spectra alone; 7T1u, seen in infrared spectra alone; and 3A2u + 3Eu + 2T1g + 4T2u, seen in neither.", "Only a few kinds of bond are examined in naming a mode's motion, so it may also stretch others.", "The magnetic order has less symmetry than the atoms, and the modes are averaged over its domains, so any splitting that it causes is left out.", "The lines are at their harmonic, transverse frequencies. Stability away from Γ wasn't calculated. Intensities are areas, averaged over directions and for a mole of the formula as it's written. A relative one has the largest as 100, and is null where symmetry forbids the line. Only the main shares of the kinetic energy are given.", "The remaining notes are on the crystal's structure and ground state.", "Ho is calculated as trivalent, with its 4f electrons held in the core, so their moment and levels are left out. Its PAW file is pslibrary's, regenerated with an added f projector that was set by agreement with VASP.", "r²SCAN can choose the wrong magnetic order, or give one to a crystal that really has none."], "caution": "The crystal's structure or ground state is in some doubt; see the notes after the results.", "values": {"infrared_active_lines": 7, "strongest_line_cm-1": 581, "its_intensity_km_per_mol": 5155, "total_intensity_km_per_mol": 11194, "highest_polar_longitudinal_frequency_cm-1": 694, "lines": [{"frequency_cm-1": 64, "symmetry": "T2u", "relative_intensity": null, "raman_active": false, "kinetic_energy": "Ho 99%"}, {"frequency_cm-1": 93, "symmetry": "Eu", "relative_intensity": null, "raman_active": false, "kinetic_energy": "Ho 88%"}, {"frequency_cm-1": 115, "symmetry": "T1u", "relative_intensity": 12, "raman_active": false, "kinetic_energy": "Ho 46%, Ru 41%"}, {"frequency_cm-1": 139, "symmetry": "T1u", "relative_intensity": 0, "raman_active": false, "kinetic_energy": "Ho 91%"}, {"frequency_cm-1": 191, "symmetry": "T2u", "relative_intensity": null, "raman_active": false, "kinetic_energy": "Ru 88%"}, {"frequency_cm-1": 229, "symmetry": "Eu", "relative_intensity": null, "raman_active": false, "kinetic_energy": "Ru 60%, O 29%"}, {"frequency_cm-1": 240, "symmetry": "A2u", "relative_intensity": null, "raman_active": false, "kinetic_energy": "Ho 83%"}, {"frequency_cm-1": 249, "symmetry": "T1u", "relative_intensity": 4, "raman_active": false, "kinetic_energy": "Ru 60%, O 37%"}, {"frequency_cm-1": 259, "symmetry": "T1g", "relative_intensity": null, "raman_active": false, "kinetic_energy": "O 100%"}, {"frequency_cm-1": 305, "symmetry": "A2u", "relative_intensity": null, "raman_active": false, "kinetic_energy": "Ru 79%, Ho 15%"}, {"frequency_cm-1": 312, "symmetry": "T1u", "relative_intensity": 11, "raman_active": false, "kinetic_energy": "O 72%, Ru 27%"}, {"frequency_cm-1": 332, "symmetry": "T2u", "relative_intensity": null, "raman_active": false, "kinetic_energy": "O 93%"}, {"frequency_cm-1": 343, "symmetry": "T2g", "relative_intensity": null, "raman_active": true, "kinetic_energy": "O 100%"}, {"frequency_cm-1": 383, "symmetry": "Eg", "relative_intensity": null, "raman_active": true, "kinetic_energy": "O 100%"}, {"frequency_cm-1": 407, "symmetry": "T1u", "relative_intensity": 66, "raman_active": false, "kinetic_energy": "O 85%"}, {"frequency_cm-1": 419, "symmetry": "T2g", "relative_intensity": null, "raman_active": true, "kinetic_energy": "O 100%"}, {"frequency_cm-1": 448, "symmetry": "A2u", "relative_intensity": null, "raman_active": false, "kinetic_energy": "O 88%"}, {"frequency_cm-1": 495, "symmetry": "T1u", "relative_intensity": 24, "raman_active": false, "kinetic_energy": "O 83%, Ru 17%"}, {"frequency_cm-1": 496, "symmetry": "Eu", "relative_intensity": null, "raman_active": false, "kinetic_energy": "O 70%, Ru 30%", "motion": "stretches Ru–O"}, {"frequency_cm-1": 509, "symmetry": "A1g", "relative_intensity": null, "raman_active": true, "kinetic_energy": "O 100%"}, {"frequency_cm-1": 567, "symmetry": "T2g", "relative_intensity": null, "raman_active": true, "kinetic_energy": "O 100%"}, {"frequency_cm-1": 581, "symmetry": "T1u", "relative_intensity": 100, "raman_active": false, "kinetic_energy": "O 89%", "motion": "stretches Ru–O"}, {"frequency_cm-1": 584, "symmetry": "T1g", "relative_intensity": null, "raman_active": false, "kinetic_energy": "O 100%", "motion": "stretches Ru–O"}, {"frequency_cm-1": 641, "symmetry": "T2u", "relative_intensity": null, "raman_active": false, "kinetic_energy": "O 95%", "motion": "stretches Ru–O"}, {"frequency_cm-1": 720, "symmetry": "T2g", "relative_intensity": null, "raman_active": true, "kinetic_energy": "O 100%", "motion": "stretches Ru–O"}]}, "structure": {"origin_choice": 2, "cell": {"a": 10.108}, "sites": [["Ho", "16c", 0, 0, 0], ["Ru", "16d", 0.5, 0.5, 0.5], ["O", "8a", 0.125, 0.125, 0.125], ["O", "48f", 0.4125, 0.125, 0.125]], "relaxed_in": "r²SCAN", "starting_structure": "a measured one from the Crystallography Open Database"}, "ground_state": {"method": "r²SCAN", "program": "our DFT code", "energy_above_hull_meV_per_atom": 0, "magnetic_order_without_4f_moments": "antiferromagnetic", "kind_of_order_is_decided_in_this_method": false}, "notes_on_the_results": {"notes": ["In r²SCAN the gap is under 0.3 eV, so the crystal was relaxed again in PBEsol+U, with a U of 3.5 eV on Ru. These results are for that crystal, and the structure that is given is the one from which it began. The new cell is 1.0% smaller, and its gap on the k-mesh is 1.26 eV.", "The Born charges, as means over directions and each element's atoms, are 3.97 for Ho, 4.76 for Ru and −2.49 for O. A line's dipole needn't follow from the mean Born charges, since their principal values run from 3.36 to 5.46 for Ru and from −4.00 to −1.60 for O. A flat surface's strongest phonon polariton, at which the permittivity is −1, lies at 679 cm⁻¹.", "The remaining notes are on the crystal's structure and ground state.", "The magnetic order is undecided, since the states that were compared may fill their orbitals differently.", "In its magnetic order, a distortion shifts atoms by up to 0.02 Å, which is averaged out in the structure that is given.", "Without a U, the gap in r²SCAN of a compound with moments on an open d shell can be several times too narrow.", "The ground state leaves out spin–orbit coupling, which is strong on Ru, and can change or remove the moments, and with them the order and any gap."]}, "run_times": {"this_property": ["Our DFT code, PBEsol+U single point, 2 runs (44 atoms, 36 k-points, spin-polarised): 62 to 78 s each on 4 vCPUs (AMD EPYC).", "Our DFT code, PBEsol+U single point (44 atoms, 72 k-points, spin-polarised): 46 s on 16 vCPUs (AMD EPYC).", "Our DFT code, PBEsol+U search for the lowest filling of the orbitals (44 atoms, 4 k-points, spin-polarised, light settings): 2.4 min on 4 vCPUs (AMD EPYC).", "Our DFT code, PBEsol+U relaxation (44 atoms, 36 k-points, spin-polarised, 6 steps): 1.9 min on 16 vCPUs (AMD EPYC).", "Our DFT code, PBEsol+U single point with band energies, 2 runs (44 atoms, 72 k-points, spin-polarised): 49 s (bands at 6 k-points) and 1.8 min (bands at 29 k-points) on 16 vCPUs (AMD EPYC).", "Our DFT code, PBEsol+U DFPT Γ-point phonons, permittivity and Born charges with their ground state (44 atoms, 75 k-points, 144-point k-mesh for the field's response in a reduced basis, spin-polarised): 74 min on 32 vCPUs (AMD EPYC).", "Together these used 41 vCPU-hours."]}}